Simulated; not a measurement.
{"formula": "Cu6SnWS8", "space_group": "P-4m2", "property": "plasma frequency and Fermi velocity", "method": {"name": "r²SCAN", "program": "The DFT code and BoltzTraP2 26.3.1", "known_error": "In our tests on 28 metals, its plasma frequencies missed the measured ones by 13% in the median and were mostly too high, most of all in the magnets Fe and FeSn, at 1.7 and 2.6 times the measured."}, "notes": ["BoltzTraP2 interpolated the bands from 469 irreducible k-points. The sums over the Fermi surface are at 300 K, without spin–orbit coupling. The plasma frequency is Drude's, unscreened. All electrons are taken to have one mean free path λ, which isn't calculated. Correlations that make electrons heavier are left out.", "The remaining notes are on the crystal's structure and ground state.", "The ground state's two gaps alone don't show whether spin–orbit coupling has inverted the bands.", "r²SCAN puts Cu's and Ag's filled d levels too high, so such a compound's gap is typically 0.6 to 1.1 eV too narrow, and can close."], "caution": "Some of these results are doubtful; see the notes after them.", "values": {"plasma_frequency_eV": 0.23, "rms_fermi_velocity_1e5_m_per_s": 1.41, "resistivity_times_mean_free_path_1e-16_ohm_m2": null, "lowest_plasma_frequency_eV": 0.22, "highest_plasma_frequency_eV": 0.23, "resistivity_times_mean_free_path_along_best_axis_1e-16_ohm_m2": null, "resistivity_times_mean_free_path_along_worst_axis_1e-16_ohm_m2": null}, "structure": {"cell": {"a": 7.567, "c": 5.236}, "sites": [["Cu", "2g", 0, 0.5, 0.4933], ["Cu", "4h", 0.249, 0.249, 0], ["Sn", "1c", 0.5, 0.5, 0.5], ["W", "1d", 0, 0, 0.5], ["S", "4j", 0.2432, 0, 0.7449], ["S", "4k", 0.2349, 0.5, 0.7626]], "relaxed_in": "r²SCAN", "starting_structure": "a calculated one from the Materials Project"}, "ground_state": {"method": "r²SCAN", "program": "dft", "energy_above_hull_meV_per_atom": 51, "magnetic_order": "none"}, "notes_on_the_results": {"notes": ["The plasma frequency is 0.22 eV in the ab plane and 0.23 along c, with a root mean square of 0.23. On their own k-mesh, these sums have 0.018 states per eV and atom at the Fermi level.", "The resistivity times λ is 1500 × 10⁻¹⁶ Ω m² in the ab plane and 1600 along c, with a harmonic mean of 1500. A product of over 999 isn't given as a value, since it is only rough, and the k-mesh's noise can make it far too low.", "In this method it has few carriers, whose number rests on a slight overlap of the bands, so these figures are only rough.", "The remaining notes are on the crystal's structure and ground state.", "The crystal lies 51 meV per atom above another structure of this formula, one from OQMD in space group F-43m."]}, "run_times": {"this_property": ["r²SCAN single point with band energies, 7 runs (16 atoms, 144 k-points): from 7 s (bands at 36 k-points) to 64 s (bands at 320 k-points) on 16 vCPUs, summing to 3.3 min.", "BoltzTraP2, band interpolation and Boltzmann transport, 4 runs (16 atoms, 5 bands): from 2 s (36 irreducible k-points) to 3 s (469 irreducible k-points) on 4 vCPUs (AMD EPYC), summing to 9 s.", "Together these used 54 vCPU-minutes."]}}